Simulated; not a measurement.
{"formula": "Cu2CdGeTe4", "space_group": "I-42m", "property": "point defect", "of": {"defect": "Cu vacancy"}, "method": {"name": "DD-RSH-CAM supercell at one k-point, with the atoms held where r²SCAN+rVV10 left them after a search in PBEsol, and corrected for its size", "program": "VASP 6.6.1, with our DFT code for the band gap and the permittivities, and pydefect 0.10.1 for the correction", "known_error": "This sort of defect wasn't checked systematically, but donors' levels deeper than 0.1 eV were 0.4 eV from measured ones on average, and anion vacancies' 0.2 eV."}, "notes": ["Those differ slightly, which adds to the error of any difference between the runs, and can by itself fail a check.", "A shallow level's depth isn't the hybrid's own, since the model takes its mass and permittivity from the study in r²SCAN.", "The remaining notes are on the crystal's structure and ground state.", "r²SCAN+rVV10 puts Cu's and Ag's filled d levels too high, so such a compound's gap is typically 0.6 to 1.1 eV too narrow, and can close.", "With spin–orbit coupling a gap in r²SCAN+rVV10 is usually too narrow, so it needn't be nearer the real one than the gap without."], "caution": "Some of these results are doubtful; see the notes after them.", "structure": {"cell": {"a": 6.151, "c": 11.914}, "sites": [["Cu", "4d", 0, 0.5, 0.25], ["Cd", "2a", 0, 0, 0], ["Ge", "2b", 0, 0, 0.5], ["Te", "8i", 0.2359, 0.2359, 0.3623]], "relaxed_in": "r²SCAN+rVV10", "starting_structure": "a calculated one from the Materials Project"}, "values": {"host_band_gap_eV": 0.81, "stable_charges": [0, -1], "transition_levels": [{"charges": "0/-1", "above_valence_band_eV": 0.04, "below_conduction_band_eV": 0.77, "kind": "shallow acceptor"}]}, "ground_state": {"method": "r²SCAN+rVV10", "program": "our DFT code", "energy_above_hull_meV_per_atom": 13, "magnetic_order": "none"}, "notes_on_the_results": {"notes": ["Charges from +1 to −1 were calculated, in a supercell of 48 atoms whose images lie 11.4 Å apart. There, at one mean-value k-point, away from Γ, VASP relaxed six defect structures with PBEsol, and then, with r²SCAN+rVV10, the best at each charge that the defect held. A relaxation stops, often at its first step in the second functional, once it is predicted to gain under 4 meV more in the first or 8 meV in the second, and that gain is counted. One that runs out of steps may have up to 50 meV left. The size correction (after Kumagai and Oba) uses a static permittivity of 13.0 to 13.9 by axis, from our DFT code's perturbation theory with r²SCAN. That functional gives this crystal a direct gap of only 0.22 eV, so the permittivity is a rough one, from a coarse k-mesh that avoids the points of high symmetry.", "VASP then ran DD-RSH-CAM on two of the defect's structures and on the perfect cell, with the atoms held. Those are the states that were stable in r²SCAN or might become so, and the hybrid hasn't tested any other charge. The valence-band top is the perfect cell's highest level, moved by r²SCAN's step from its k-point to the true top, and the gap of 0.8 eV is DD-RSH-CAM's by our DFT code. Spin–orbit coupling is left out, and may narrow that gap by up to a few tenths of an eV. DD-RSH-CAM's share of exact exchange falls from 100% at short range to 7% at long range, which is the inverse of the crystal's electronic permittivity, and is half way between at 0.4 Å. In our tests DD-RSH-CAM gives Cu₂O its measured gap, but makes those of CuCl, CuBr and CuI 0.5 to 0.8 eV too wide.", "As the Fermi level rises through the gap, the defect's charge goes from 0 to −1. (0/−1) is shallow: no deeper state of its hole was found, and a hydrogen-like model with a calculated band mass of 0.49 free-electron masses binds it by roughly 0.037 eV. No positive state was found to be stable in the gap.", "Counting from the valence-band top, the study from r²SCAN+rVV10's energies, in HSE06's gap of 0.7 eV, has (0/−1) shallow, about 0.037 eV from the valence-band top by a hydrogen-like model.", "At a charge of −1, its 4 nearest Te (at first 2.56 Å away) move about 0.15 Å inwards.", "In DD-RSH-CAM some of the charge is in a band at a charge of 0, so that state is left out.", "These further numbers aren't settled. A state at a charge of 0 isn't counted, since some of the charge is in a band. If it is counted, then by DD-RSH-CAM's own states, at 0 and −1, (0/−1) lies 0.08 eV above the valence-band top. The energy of so spread a hole depends on the cell. At its one k-point, the perfect crystal's highest filled level lies 0.14 eV below the valence-band top, and the hole gains up to 0.12 eV by exchange with itself."]}, "run_times": {"this_property": ["Our DFT code, r²SCAN DFPT permittivity and Born charges with their ground state (8 atoms, 200 k-points, 10×10×10 k-mesh for the density and further k-points of its own for the field's response): 52 s on 16 vCPUs (AMD EPYC).", "Our DFT code, RPA@r²SCAN dielectric matrix at one q-point with its ground state (8 atoms, 4 k-points, 940 empty bands, 150 eV screening cutoff): 16 s on 16 vCPUs (AMD EPYC).", "Our DFT code, DD-RSH-CAM single point, 2 runs (8 atoms, 75 k-points): 53 s each on 16 vCPUs (AMD EPYC).", "Our DFT code, DD-RSH-CAM's screened stand-in single point with band energies, 2 runs (8 atoms, 75 k-points): 64 s (bands at 1 k-point) and 87 s (bands at 3 k-points) on 16 vCPUs (AMD EPYC).", "Our DFT code, r²SCAN single point, 2 runs (8 atoms): 18 s (75 k-points) and 19 s (200 k-points) on 4 vCPUs (Intel Xeon).", "Our DFT code, r²SCAN single point with band energies, 5 runs (8 atoms): from 10 s (5×5×5 k-mesh, bands at 7 k-points) to 24 s (75 k-points, bands at 4 k-points) on 4 vCPUs, summing to 88 s.", "Our DFT code, HSE06 single point with band energies, 2 runs (8 atoms, 75 k-points): 49 s (bands at 3 k-points) and 61 s (bands at 1 k-point) on 16 vCPUs.", "Our DFT code, HSE06 single point (8 atoms, 75 k-points): 29 s on 16 vCPUs (AMD EPYC).", "Our DFT code, r²SCAN DFPT permittivity and Born charges with their ground state (8 atoms, 32 k-points): 5.6 min on 4 vCPUs (AMD EPYC 9R45).", "Our DFT code, r²SCAN DFPT Γ-point phonons with their ground state (8 atoms, 32 k-points): 66 min on 4 vCPUs (AMD EPYC 7R43).", "pydefect, finite-size charge corrections, 6 runs: 2 to 3 s each on 4 vCPUs, summing to 15 s.", "Its runs, timed or not, include those on the perfect crystal, and the semilocal search for the defect's structures."]}}